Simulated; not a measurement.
{"formula": "Zr2Ti4C3S3", "space_group": "C2/c", "property": "relaxed structure and formation energy", "method": {"name": "r²SCAN", "program": "dft", "known_error": "On compounds other than oxides and halides in our tests, it missed measured formation enthalpies by 0.06 eV per atom and volumes by 1.6% on average. Its competing phases and elements may have used any of our builds. Put on one zero, their energies agreed within 0.13 meV per atom in nine of ten, but about one magnetic run in fifty ended in another state."}, "notes": ["A learned potential took the relaxation's first steps, and DFT finished it. No distortion of lower symmetry was looked for, except any that an order of spins or orbitals brings, so the crystal may be unstable against one.", "The hull is built from a list of measured and predicted phases of these elements, in the same method. Most of those were relaxed by a learned potential and then loosely by DFT, which in a few left the potential's cell as it was.", "In our tests the cohesive energies of 22 transition metals missed by 0.4 eV per atom on average, and a compound carries its elements' errors in proportion.", "The states at the Fermi level are averaged over about 0.1 eV.", "A label such as Ti1 counts that element's sites, in the structure's order.", "Our list of phases has no other structure of this formula, so none was compared."], "structure": {"cell": {"a": 9.857, "b": 5.688, "c": 12.046, "beta": 105.77}, "sites": [["Zr", "8f", 0.0483, 0.0827, 0.8957], ["Ti", "8f", 0.1158, 0.417, 0.0963], ["Ti", "8f", 0.2178, 0.4171, 0.4036], ["C", "4c", 0.25, 0.25, 0], ["C", "8f", 0.0865, 0.2599, 0.5], ["S", "4e", 0, 0.5661, 0.25], ["S", "8f", 0.1757, 0.0924, 0.2505]], "relaxed_in": "r²SCAN", "before_relaxation": {"source": "a calculated one from the Open Quantum Materials Database", "space_group": "C2/c", "cell": {"a": 9.851, "b": 5.68, "c": 12.093, "beta": 105.72}, "sites": [["Zr", "8f", 0.048, 0.0831, 0.8951], ["Ti", "8f", 0.1158, 0.4163, 0.0965], ["Ti", "8f", 0.218, 0.4167, 0.4034], ["C", "4c", 0.25, 0.25, 0], ["C", "8f", 0.0865, 0.26, 0.5], ["S", "4e", 0, 0.5641, 0.25], ["S", "8f", 0.1765, 0.0926, 0.2504]]}}, "values": {"formation_energy_eV_per_atom": -1.43, "energy_above_hull_meV_per_atom": 39, "cohesive_energy_eV_per_atom": 6.58, "band_gap_eV": 0.0, "states_at_fermi_level_per_eV_per_atom": 0.23, "unenhanced_sommerfeld_coefficient_mJ_per_K2_per_mol_of_atoms": 0.54, "density_g_per_cm3": 5.17, "volume_Å3_per_atom": 13.54, "magnetic_order": "none", "dimensions_of_bonding": 3, "is_polar": false, "nearest_neighbours_Å": {"Ti–C": 2.15, "Zr–C": 2.25, "Ti–S": 2.56}, "neighbours": {"Zr": "3 C (1 at 2.25, 1 at 2.29 and 1 at 2.30 Å), 3 S (1 at 2.61 and 2 at 2.62 Å), 8 Ti (2 at 3.00, 2 at 3.28 and 4 at 3.29 Å) and 2 Zr at 3.07 and 3.38 Å [ZrC₃S₃ octahedron, angles 83 to 96°]", "Ti1 and Ti2": "3 C at 2.15 to 2.21 Å, 3 S at 2.56 to 2.57 Å, 5 Ti at 2.93 to 3.29 Å and 4 Zr at 3.00 to 3.29 Å [TiC₃S₃ octahedron, angles 77 to 98°]", "C1 and C2": "4 Ti at 2.15 to 2.21 Å and 2 Zr at 2.25 to 2.30 Å", "S1 and S2": "4 Ti at 2.56 to 2.57 Å and 2 Zr at 2.61 to 2.62 Å"}, "lowest_mixture_of_other_formulas": [{"formula": "Ti2CS", "space_group": "P6_3/mmc", "share_of_atoms": 0.667, "formation_energy_eV_per_atom": -1.427, "structure_is_from": "the Materials Project"}, {"formula": "Zr2CS", "space_group": "P6_3/mmc", "share_of_atoms": 0.333, "formation_energy_eV_per_atom": -1.552, "structure_is_from": "the Materials Project"}], "energy_above_that_mixture_meV_per_atom": 39}, "notes_on_the_results": {"notes": ["Through its 3 C and 3 S, Zr shares a face with 1 Zr, edges with 1 Zr and 8 Ti, and corners with 1 Zr (Zr–C–Zr 180°) and 8 Ti. Through its 3 C and 3 S, each Ti shares a face with 1 Ti, edges with 4 Zr and 5 Ti, and corners with 4 Zr and 5 Ti (Ti–C/S–Ti 141 to 180°).", "The formation energy is relative to ω-Zr (lower in r²SCAN than its usual form), ω-Ti (lower in r²SCAN than its usual form), graphite and orthorhombic S₈.", "No lower state came from starting with parallel spins."]}, "run_times": {"relaxation_and_ground_state": ["The learned potential PET-MAD, first guess at the structure, which DFT may not use (24 atoms): 15 s on 4 vCPUs (AMD EPYC).", "r²SCAN single point (24 atoms, 32 k-points, spin-polarised): 35 s on 4 vCPUs (Intel Xeon).", "r²SCAN single point, 4 runs (24 atoms): from 14 s (108 k-points, light settings) to 36 s (288 k-points) on 16 vCPUs (Intel Xeon), summing to 83 s.", "r²SCAN relaxation (24 atoms, 120 k-points, 5 steps): 16 s on 16 vCPUs (AMD EPYC).", "r²SCAN single point with band energies (24 atoms, 144 k-points, bands at 219 k-points): 61 s on 16 vCPUs (Intel Xeon).", "Together these used 46 vCPU-minutes."]}}